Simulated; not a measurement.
{"film": "amorphous In–Ga–Zn oxide (In:Ga:Zn = 3:1:1)", "defect": "an oxygen vacancy", "method": "Plane-wave PAW DFT in VASP 6.6.1, with the potentials In_d, Ga_d_GW, Zn, O and H, at 450 eV, in a periodic amorphous cell of about 72 metal atoms, made self-consistent at the one k-point (¼, ¼, ¼). Each run begins with a rough one in PBEsol, which in a charged cell gives a BRMIX warning, as it starts from neutral atoms. Every run is a single point at a structure that r²SCAN relaxed in our DFT code, in a cell that a learned potential had quenched. A defect's structure is a minimum from a search about one site. It needn't be the lowest there, nor its charge the stable one. The cell has one defect for about 100 O, and a uniform background cancels any charge. Its O are matched to the perfect film's by the least movement, which also names any vacant site, and a distance from the defect is from the nearest of that site and its H. r²SCAN and LAK are meta-GGAs, and HSE06 is a screened hybrid. A shift is a core electron's binding energy, as XPS sees it, less its element's mean in the perfect cell. An initial-state shift has no hole, and is that of the depth of r²SCAN's 1s level, for the metals too. A shift with the hole comes from the cost in total energy of taking an electron from one atom's O 1s, In 3d, Ga 2p or Zn 2p shell and out of the cell, while the valence electrons relax, without spin, and the atoms and the other core electrons are held. That cost less the 1s level's depth is set against its mean over eight O, or two atoms of that metal, drawn at random from the perfect cell, and the difference is added to the initial-state shift. A defect's cell is aligned with the perfect one on the levels of the half of the atoms that lie furthest from the defect. The atoms described are any hydroxyl's O, the nearest metal to any H on metal and, where electrons are trapped, the nearby metal or pair of metals whose spheres gain most s electrons in r²SCAN. Beside an H, those must also match the metals that hold the electrons in our DFT code. If that leaves no O or no metal, the most changed one is added, which is that within 4 Å whose 1s level the defect moves most, up or down. In, Ga and Zn count as bonded to O within 2.65, 2.35 and 2.5 Å, and to H within 2.45, 2.2 and 2.25, and H to O within 1.3.", "film's_making": "The film is modelled by 8 cubic, periodic and stoichiometric cells of 168 atoms, with no surface and no hydrogen of their own. A learned potential cooled each from a melt, at 10 K/ps from 1,900 to 700 K, at no pressure. r²SCAN relaxed the cells to zero pressure, though a cube keeps a shear stress of about 1 GPa, and aged them: it put a vacancy (neutral, and +2) or a proton at each O, or a hydride beside each metal atom, relaxed, undid that and relaxed again, and kept any form that was over 0.04 eV lower with no O–O or metal–metal bond. A wider search can still find lower ones. A sputtered or ALD film isn't made so, and its structure may differ.", "known_errors": "An initial-state shift can have the wrong sign beside a defect: in our first 450 or so defects, r²SCAN's hole added 0.4 to 1.0 eV at a hydroxyl, and took 0.3 to 1.0 eV from a metal with trapped electrons, 0.2 ± 0.1 from a hydride's metal and 0.1 ± 0.2 from an O beside a vacancy. Beside a charged defect that was alone, with no free carriers, the shifts would be roughly 0.2 eV higher for each positive charge and lower for each negative one, which can be 100% of them, and that isn't added. The few drawn atoms leave the zero of the shifts with a hole unsure by about 0.04 eV, or 8% of a shift of 0.5 eV. In five defects' cells, a cutoff of 600 eV or four k-points moved r²SCAN's shifts by at most 0.01 eV, or 2% of their mean size. Between gases, such shifts were within about 5% of those of PySCF with all electrons, though each metal had only two or three gases. No larger cell was tried, and no second code has repeated a film.", "lab_check": "Against hydroxyls' measured O 1s shifts in eight crystalline hydroxides and oxyhydroxides, r²SCAN's were 14% (0.16 eV) off on average, mostly too small, which passes our bar of 25%. LAK's and HSE06's were 12% off. In amorphous InGaZnO₄, ZnGa₂O₄ and ZnAl₂O₄, seven separations of O 1s from a metal's line, less the same in that metal's own oxide, were 92% (0.23 eV) off in r²SCAN, which misses that bar, though the sources themselves scatter by 0.1 to 0.3 eV. The shifts of metal–metal bonds in GaSe and InSe had the right sign and were 33% too small, but are too few for a test. No shift at a vacancy or a hydride was checked.", "series": "XPS shifts: oxygen vacancies in amorphous In–Ga–Zn oxide (In:Ga:Zn = 3:1:1)", "cell": {"name": "cell 8, site 108", "atoms_with_no_defect": "In42 Ga14 Zn14 O98", "side_Å": 12.97, "film's_density_g/cm³": 6.27}, "charge": "+2", "metals_about_the_vacant_site_in_the_perfect_film": "In2Zn2", "atoms_within_4_Å_of_the_defect_or_described_below,_by_their_numbers_in_this_cell,_xyz_in_Å": "the vacant site: 0.00 0.00 0.00; Zn 66: -1.44 0.91 -1.31; O 134: -2.22 -0.13 0.06; In 22: 1.79 -1.13 -0.70; O 72: 0.60 -2.09 0.78; In 38: -1.34 -1.45 1.32; O 129: 0.22 2.26 -1.42; O 154: -0.46 -0.15 -2.69; Zn 65: 2.05 2.14 -0.78; O 117: 2.50 0.46 -1.72; O 108: -0.05 2.15 2.35; O 104: 2.55 2.17 1.06; O 114: 1.87 -0.23 2.99; O 81: 3.41 -1.21 0.75; In 29: 0.53 1.60 -3.43; Zn 56: 0.36 0.90 3.71; O 98: -2.64 0.95 2.64; O 149: 2.07 -2.99 -1.44", "atoms": [{"line": "O 1s of atom 72", "is": "the most changed O within 4 Å", "neighbours_(and_how_many_O_each_metal_has)": "In at 2.12 Å (4 O), In at 2.13 Å (4 O), In at 2.28 Å (6 O), In at 2.40 Å (6 O)", "from_the_defect_Å": 2.31, "in_the_perfect_film": "In at 2.13 Å (5 O), In at 2.13 Å (6 O), In at 2.14 Å (6 O), In at 2.35 Å (5 O)", "moved_from_there_Å": 0.37, "initial-state_shift_in_r²SCAN_eV": 1.04, "of_which_the_change_from_the_perfect_film_eV": 0.93, "shift_with_the_hole_eV": {"r²SCAN": 0.82, "LAK": 0.86, "HSE06": 0.9}}, {"line": "In 3d of atom 22", "is": "the most changed metal within 4 Å", "neighbours": "O at 2.02, 2.02, 2.13 and 2.17 Å; nearest metal Zn at 3.23 Å", "from_the_defect_Å": 2.23, "in_the_perfect_film": "O at 2.03, 2.09, 2.09, 2.21 and 2.35 Å; nearest metal Zn at 3.01 Å", "moved_from_there_Å": 0.12, "initial-state_shift_in_r²SCAN_eV": 0.85, "of_which_the_change_from_the_perfect_film_eV": 0.7, "shift_with_the_hole_eV": {"r²SCAN": 0.8, "LAK": 0.79, "HSE06": 0.89}}], "other_atoms_within_4_Å": {"columns": "the atom (and its neighbours), its distance from the defect in Å, its initial-state shift in r²SCAN, and the change in that from the perfect film, in eV", "rows": ["Zn 66 (4 O) 2.15 0.26 -0.07", "O 134 (In2Zn) 2.22 0.41 0.49", "In 38 (4 O, was 5 O) 2.37 0.54 0.37", "O 129 (In2Zn2, was In2Zn) 2.68 0.25 0.44", "O 154 (InGaZn) 2.73 0.12 0.12", "Zn 65 (4 O) 3.06 0.15 -0.08", "O 117 (InZn2) 3.06 0.65 0.82", "O 108 (In2Zn, was In2Zn2) 3.19 -0.50 -0.74", "O 104 (In2Zn2) 3.52 -0.23 -0.13", "O 114 (In2GaZn) 3.54 0.41 -0.07", "O 81 (In3Ga) 3.70 0.66 0.14", "In 29 (5 O) 3.82 0.00 0.03", "Zn 56 (4 O, was 3 O) 3.83 0.14 -0.68", "O 98 (In3) 3.86 -0.21 -0.19", "O 149 (In3) 3.91 0.09 0.15"]}, "initial-state_shifts_in_r²SCAN_of_the_cell's_97_O": {"mean_change_from_the_perfect_film_of_the_11_within_4_Å_eV": 0.18, "greatest_eV": {"here": 1.04, "at_the_same_sites_in_the_perfect_film": 0.95}, "number_over_+0.8_eV": {"here": 3, "at_the_same_sites_in_the_perfect_film": 2}}, "rough_addition_to_the_shifts_beside_the_defect_if_it_were_alone,_with_no_background_or_free_carriers,_as_a_point_charge_in_the_film's_calculated_static_permittivity_eV": 0.37, "mean_seconds_for_one_hole_on_16_vCPUs,_with_the_last_two_starting_from_r²SCAN's_orbitals": {"the start in PBEsol": 244, "r²SCAN": 441, "LAK": 581, "HSE06": 2672}, "run_times": ["r²SCAN ground state, with core levels and field gradients, in VASP, 2 runs (167 to 168 atoms): 640 to 690 s each on 16 vCPUs (AMD EPYC).", "single points with a core hole in r²SCAN, then LAK, then HSE06, in VASP, 2 runs (167 atoms): 3,110 to 4,768 s each on 16 vCPUs (AMD EPYC, Intel Xeon).", "LAK ground state, with core levels and field gradients, in VASP (167 atoms): 741 s on 16 vCPUs (Intel Xeon).", "HSE06 ground state, with core levels and field gradients, in VASP (167 atoms): 2,739 s on 16 vCPUs (AMD EPYC)."]}